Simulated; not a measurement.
{"formula": "KFePaO5", "space_group": "C2/c", "property": "effective masses", "method": {"name": "r²SCAN+U without spin–orbit coupling or phonons, as the bare bands' conductivity masses, averaged over each edge's carriers at 300 K", "program": "The DFT code and BoltzTraP2 26.3.1"}, "notes": ["A carrier's mass is the harmonic mean over directions.", "The distance to the next band is the least at one k-point, among the states within 0.1 eV of the edge.", "The moments are held in their order, which a real crystal may have lost at 300 K. Another order, even of nearly the same energy, can halve or double a heavy mass.", "These masses can depend strongly on the U, and with the same U two codes differed by a quarter in one of our tests. Real carriers in such a crystal may hop as small polarons, which are left out.", "In reality an actinide's 5f bands are much changed by spin–orbit coupling and by correlation, which are left out, so the figures for any edge that is made of them are only a rough guide.", "The remaining notes are on the crystal's structure and ground state.", "Few compounds of Pa have been made, so a missing competing phase is likelier than usual.", "The ground state's band edges weren't searched for again with spin–orbit coupling, so its gap with that may be too wide. The ground state's two gaps alone don't show whether spin–orbit coupling has inverted the bands.", "In our tests on oxides, the gap in r²SCAN with a U missed measured ones by 0.5 eV on average, and was about as often too wide as too narrow.", "With spin–orbit coupling a gap in r²SCAN+U is usually too narrow, unless the bands are inverted, so it needn't be nearer the real one than the gap without.", "r²SCAN+U can choose the wrong magnetic order, or give one to a crystal that really has none."], "caution": "Some of these results are doubtful; see the notes after them.", "structure": {"cell": {"a": 7.854, "b": 9.955, "c": 7.913, "beta": 120.26}, "sites": [["K", "4e", 0, 0.3361, 0.25], ["Fe", "4e", 0, 0.6886, 0.25], ["Pa", "4a", 0, 0, 0], ["O", "4e", 0, 0.077, 0.25], ["O", "8f", 0.0953, 0.1989, 0.6383], ["O", "8f", 0.1976, 0.4296, 0.8737]], "relaxed_in": "r²SCAN+U (U = 2.5 eV on Fe)", "starting_structure": "a calculated one from the Alexandria database"}, "values": {"electron_mass_mₑ": 1.1, "electron_masses_by_direction_mₑ": {"at 13° from a": 0.94, "along b": 0.98, "at 13° from the normal to the ab plane": 1.8}, "electron_density_of_states_mass_mₑ": 1.1, "effective_density_of_conduction_states_at_300_K_per_cm3": 2.8e+19, "distance_to_the_next_conduction_band_of_its_spin_eV": 0.38, "hole_mass_mₑ": 4.0, "hole_masses_by_direction_mₑ": {"at 11° from the normal to the bc plane": 2.6, "at 11° from c": 3.2, "along b": 19}, "hole_density_of_states_mass_mₑ": 4.4, "effective_density_of_valence_states_at_300_K_per_cm3": 2.3e+20, "distance_to_the_next_valence_band_of_its_spin_eV": 0.06}, "ground_state": {"method": "r²SCAN+U", "program": "dft", "energy_above_hull_meV_per_atom": 148, "magnetic_order": "antiferromagnetic"}, "notes_on_the_results": {"notes": ["The gap of these bands, 0.50 eV, is well under HSE06's, 1.66, but HSE06 can overstate the gaps of such compounds, so either may be the nearer.", "The real crystal may be a metal, without these band edges.", "The magnetic cell is twice as large as the crystal's primitive cell. That folds the bands, so the next band can be the same one, brought from another wavevector."], "on_the_method": {"known_error": "We have no test on magnets or on bands as narrow as its holes', whose masses depend strongly on the functional and the U, and whose real carriers often hop as small polarons."}}, "run_times": {"this_property": ["r²SCAN+U single point with band energies, 5 runs (32 atoms, 72 k-points, spin-polarised): from 2.3 min (bands at 36 k-points) to 7.6 min (bands at 255 k-points) on 16 vCPUs, summing to 22 min.", "BoltzTraP2, band interpolation and Boltzmann transport (32 atoms, 16 bands, 487 irreducible k-points): 5 s on 4 vCPUs (AMD EPYC).", "Together these used 5.9 vCPU-hours."]}}